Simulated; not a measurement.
{"formula": "C14H2F10N2", "space_group": "P2_1/c", "property": "relaxed structure and formation energy", "method": {"name": "r²SCAN+rVV10", "program": "dft", "known_error": "On molecular and organic crystals with hydrogen in our tests, none with a Hubbard U, it put 14 formation energies 0.1 eV per atom below their measured enthalpies, and made volumes 5% too small, on average. Its competing phases and elements may have used any of our builds. Put on one zero, their energies agreed within 0.13 meV per atom in nine of ten, but about one magnetic run in fifty ended in another state."}, "notes": ["The hull is built from a list of measured and predicted phases of these elements, in the same method. Most of those were relaxed by a learned potential and then loosely by DFT, which in a few left the potential's cell as it was.", "The cohesive energy is relative to free atoms, and not to free molecules.", "An organic compound can lie far above the hull and still keep, since its bonds change only over high barriers.", "The groups are judged by their atoms' distances, and leave out bonds to metals.", "A label such as C1 counts that element's sites, in the structure's order.", "The formation energy is relative to graphite, H₂ molecules, N₂ molecules and F₂ molecules.", "Our list of phases has no other structure of this formula, so none was compared.", "In a crystal of molecules, the gap in r²SCAN+rVV10 was typically 35 to 45% narrower than by G₀W₀ in our tests."], "values": {"formation_energy_eV_per_atom": -0.595, "energy_above_hull_meV_per_atom": 380, "cohesive_energy_eV_per_atom": 5.28, "band_gap_eV": 2.51, "gap_is_direct": false, "least_direct_gap_eV": 2.57, "density_g_per_cm3": 2.04, "volume_Å3_per_atom": 11.31, "magnetic_order": "none", "covalent_groups_of_non_metals_per_formula_unit": {"C14H2F10N2": 1}, "dimensions_of_bonding": 0, "is_polar": false, "nearest_neighbours_Å": {"C–H": 1.09, "C–N": 1.29, "C–F": 1.33, "C–C": 1.38}, "neighbours": {"C1, C2, C4, C5 and C7": "1 F at 1.33 to 1.34 Å and 2 C at 1.38 to 1.40 Å", "C3": "3 C (2 at 1.40 and 1 at 1.45 Å)", "C6": "1 H at 1.09 Å, 1 N at 1.29 Å and 1 C at 1.45 Å (N–C–C 122°)", "H": "1 C at 1.09 Å", "N": "1 C at 1.29 Å and 1 N at 1.39 Å (C–N–N 111°)", "F1, F2, F3, F4 and F5": "1 C at 1.33 to 1.34 Å"}, "lowest_mixture_of_other_formulas": [{"formula": "C", "share_of_atoms": 0.421}, {"formula": "CF4", "space_group": "C2/c", "share_of_atoms": 0.395, "formation_energy_eV_per_atom": -2.036, "structure_is_from": "the Materials Project"}, {"formula": "NH4(HF)3F", "space_group": "R3c", "share_of_atoms": 0.122, "formation_energy_eV_per_atom": -1.365, "structure_is_from": "the Materials Project"}, {"formula": "N2", "space_group": "P4_2/mnm", "share_of_atoms": 0.061, "formation_energy_eV_per_atom": -0.047, "structure_is_from": "the Materials Project"}], "energy_above_that_mixture_meV_per_atom": 380}, "structure": {"cell": {"a": 6.651, "b": 7.638, "c": 12.877, "beta": 104.46}, "sites": [["C", "4e", 0.0072, 0.085, 0.1765], ["C", "4e", 0.0483, 0.2326, 0.5336], ["C", "4e", 0.0812, 0.6586, 0.4243], ["C", "4e", 0.2112, 0.1163, 0.2306], ["C", "4e", 0.2524, 0.1988, 0.5866], ["C", "4e", 0.2905, 0.6265, 0.4871], ["C", "4e", 0.335, 0.2237, 0.1854], ["H", "4e", 0.3485, 0.7069, 0.5583], ["N", "4e", 0.4047, 0.5042, 0.4629], ["F", "4e", 0.0239, 0.661, 0.0633], ["F", "4e", 0.1041, 0.0152, 0.7745], ["F", "4e", 0.2878, 0.0484, 0.3271], ["F", "4e", 0.3688, 0.0953, 0.5429], ["F", "4e", 0.4696, 0.7467, 0.7619]], "relaxed_in": "r²SCAN+rVV10", "before_relaxation": {"source": "a measured one from the Crystallography Open Database", "space_group": "P2_1/c", "cell": {"a": 6.657, "b": 7.9, "c": 13.254, "beta": 105.53}, "sites": [["C", "4e", 0.0098, 0.0961, 0.1755], ["C", "4e", 0.0459, 0.2343, 0.5346], ["C", "4e", 0.0807, 0.6607, 0.4244], ["C", "4e", 0.2122, 0.133, 0.2299], ["C", "4e", 0.2486, 0.1955, 0.5876], ["C", "4e", 0.2932, 0.625, 0.487], ["C", "4e", 0.3326, 0.2366, 0.1857], ["H", "4e", 0.3479, 0.693, 0.5449], ["N", "4e", 0.401, 0.505, 0.4632], ["F", "4e", 0.0301, 0.6692, 0.0619], ["F", "4e", 0.0998, 0.0021, 0.7763], ["F", "4e", 0.292, 0.0721, 0.3262], ["F", "4e", 0.3634, 0.0952, 0.5442], ["F", "4e", 0.4711, 0.7286, 0.7614]]}}, "measured": ["Measured at 153 K: a = 6.657 Å, b = 7.900 Å, c = 13.254 Å and β = 105.53° (Vangala et al., Chemical Communications, 2002; COD 7114296). The relaxed volume is 5.7% smaller. In the measured cell, the relaxed fractional coordinates put every atom within 0.21 Å of its measured place."], "notes_on_the_results": {"notes": ["DFT reaches this structure both by itself and after a learned potential has taken the relaxation's first steps. No distortion of lower symmetry was looked for, except any that an order of spins or orbitals brings, so the crystal may be unstable against one.", "Its volume ends 6% smaller than in the measured structure from which it began. The calculation leaves out thermal and zero-point expansion.", "The strongest bonds, judged by their lengths, form separate C₁₄H₂N₂F₁₀ groups, and the shortest contact between those is H–F at 2.56 Å. Between atoms other than H it is F–F at 2.70 Å.", "No moments survive from a start with parallel spins.", "The band gap is indirect, from the zone-boundary point k = (0.5, 0, 0) to Γ. The least direct gap lies at Γ. Here k is in the reciprocal axes of the conventional cell."]}, "run_times": {"relaxation_and_ground_state": ["The learned potential PET-MAD, first guess at the structure, which DFT may not use (56 atoms): 24 s on 4 vCPUs (AMD EPYC).", "r²SCAN+rVV10 single point, 2 runs (56 atoms, 16 k-points, spin-polarised): 11 to 28 s each on 16 vCPUs.", "r²SCAN+rVV10 relaxation, 3 runs (56 atoms): from 29 s (12 k-points, 9 steps) to 40 s (16 k-points, 13 steps) on 16 vCPUs (Intel Xeon), summing to 1.8 min.", "r²SCAN+rVV10 single point with band energies, 2 runs (56 atoms, 16 k-points): 11 s (bands at 35 k-points) and 17 s (bands at 68 k-points) on 16 vCPUs (AMD EPYC).", "Together these used 48 vCPU-minutes."]}}